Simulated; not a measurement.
{"formula": "NaI", "space_group": "Fm-3m", "property": "sound speeds, the Debye temperature, and rough estimates of the thermal conductivity", "method": {"name": "Christoffel's equation for sound, starting from the crystal as relaxed in revPBE", "program": "dft", "run_in": "revPBE", "by_quantity": ["Debye temperature, longitudinal speed of sound, transverse speed of sound: revPBE, from the elastic constants"], "in_general": "The elastic constants, from strained cells in the ground state's own method, give the speeds and the Debye temperature. Cahill's model gives the conductivity of a glass, and Slack's formula a rough one for the crystal, with no scattering calculated and the anharmonicity guessed from Poisson's ratio. In our test on 51 measured crystals, with r²SCAN's elastic constants, Slack's was typically off by a factor of 2.6, either way. The ground state's own program gives the stresses. Our own scripts fit the elastic constants to them, and apply the published formulas."}, "values": {"longitudinal_sound_speed_of_a_polycrystal_in_km/s": 2.56, "shear_sound_speed_of_a_polycrystal_in_km/s": 1.46, "Debye_mean_of_the_sound_speeds_in_km/s": 1.62, "highest_sound_speed_in_any_direction_in_km/s": 2.6, "lowest_sound_speed_in_any_direction_in_km/s": 1.42, "acoustic_impedance_of_a_polycrystal_in_MRayl": 8.5, "Debye_temperature_from_the_elastic_constants_in_K": 145, "least_lattice_thermal_conductivity_at_300_K_by_Cahill's_model_in_W/(m_K)": 0.27, "lattice_thermal_conductivity_at_300_K_by_Slack's_formula_in_W/(m_K)": 2.1}, "structure": {"cell": {"a": 6.683}, "sites": [["Na", "4a", 0, 0, 0], ["I", "4b", 0.5, 0.5, 0.5]], "relaxed_in": "revPBE", "starting_structure": "a measured one from the Crystallography Open Database"}, "notes_on_the_results": {"notes": ["Sound, from the elastic constants by the DFT code's revPBE: in a polycrystal 2.56 km/s lengthwise and 1.46 in shear, from a bulk modulus of 12.3 GPa, a shear modulus of 7.1 GPa and a density of 3.34 g/cm³. Its acoustic impedance is 8.5 MRayl.", "The three waves' speeds in km/s are 2.60, 1.42 and 1.42 along a. Over all directions they range from 1.42 to 2.60.", "Debye temperature: 145 K, from a mean speed of 1.62 km/s, which is over the single crystal's directions and weights the slowest waves most.", "Cahill's model gives 0.27 W/(m K) at 300 K for the conductivity that its lattice would have as a glass, which is roughly the least that it could have.", "Slack's formula gives 2.1 W/(m K) at 300 K, for 2 atoms in the primitive cell and a Grüneisen parameter of 1.54, which is only guessed from Poisson's ratio, 0.26. No scattering of phonons was calculated."]}, "run_times": {"this_calculation": ["revPBE relaxation in a fixed cell for the elastic constants, 2 runs (2 atoms, 6×6×6 k-mesh, 1 step): 2 s each on 4 vCPUs (Intel Xeon)."]}}